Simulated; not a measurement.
{"formula": "SrZn2In2", "space_group": "I4/mmm", "property": "electric field gradients and quadrupole couplings", "method": {"name": "r²SCAN", "program": "dft", "known_error": "In our tests on 74 crystals, 83 quadrupole couplings of various elements lay typically 10% from the measured ones, and within 25% four times in five, though small ones can be far off."}, "notes": ["The gradients are for atoms at rest. Vzz is the tensor's principal value of largest size. A coupling is the size of eQVzz/h, for the isotope's tabulated quadrupole moment Q (Stone, IAEA, INDC(NDS)-0833, 2021).", "Spin–orbit coupling is left out, which can move the gradients at and beside In. In our tests it moved some heavy elements' by next to nothing, and Bi's in Bi₂Se₃ by over half."], "caution": "Some of these results are doubtful; see the notes after them.", "structure": {"cell": {"a": 4.583, "c": 11.529}, "sites": [["Sr", "2a", 0, 0, 0], ["Zn", "4d", 0, 0.5, 0.25], ["In", "4e", 0, 0, 0.3763]], "relaxed_in": "r²SCAN", "starting_structure": "a calculated one from the Alexandria database"}, "values": {"sites": {"Sr": {"Vzz_1e21_V_per_m2": 1.96, "asymmetry": 0.0, "isotope": "87Sr", "quadrupole_coupling_size_MHz": 14.4, "highest_NQR_line_MHz": 2.4}, "Zn": {"Vzz_1e21_V_per_m2": -2.14, "asymmetry": 0.0, "isotope": "67Zn", "quadrupole_coupling_size_MHz": 6.32, "highest_NQR_line_MHz": 1.9}, "In": {"Vzz_1e21_V_per_m2": 2.58, "asymmetry": 0.0, "Vzz_axis": "along c (towards a neighbouring In)", "isotope": "115In", "quadrupole_coupling_size_MHz": 48.1, "highest_NQR_line_MHz": 8.02}}}, "ground_state": {"method": "r²SCAN", "program": "dft", "energy_above_hull_meV_per_atom": 77, "magnetic_order": "none"}, "notes_on_the_results": {"notes": ["By Löwdin's projections, In's p orbital along the axis of Vzz holds 0.86 electrons, and the two across it 0.98 each on average. These counts move charge from anions to cations, so they compare only between sites with like neighbours, and to about 0.03 electron. In our tests an imbalance of under 0.2 electron followed the gradient poorly.", "At Sr and Zn, a coarser mesh of k-points may change the gradient by up to a quarter, or by 0.04 × 10²¹ V/m² where it is small.", "The remaining notes are on the crystal's structure and ground state.", "Another structure of this formula, one built by analogy with a form of SrHg₂In₂, in space group I4/mmm too but with its atoms arranged differently, lies 53 meV per atom below the crystal."]}, "run_times": {"this_property": ["r²SCAN single point with electric field gradients (5 atoms, 3,888 k-points): 11 s on 16 vCPUs (Intel Xeon).", "r²SCAN single point with electric field gradients (5 atoms, 1,600 k-points): 20 s on 4 vCPUs (Intel Xeon).", "r²SCAN single point (5 atoms, 864 k-points): 20 s on 4 vCPUs (Intel Xeon).", "Together these used 5.6 vCPU-minutes."]}}